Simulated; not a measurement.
{"formula": "ZnCr2S4", "space_group": "Fd-3m", "property": "the electronic and static permittivities, Born charges and optical vibrations at Γ", "method": {"name": "the dielectric response, starting from the crystal as relaxed in PBE+U (U = 2.8 eV on Cr)", "program": "our DFT code", "run_in": "PBE+U", "as_run": ["Our DFT code calculated the response to a field and the vibrations at Γ by perturbation theory in PBE+U, for the relaxed crystal, in its magnetic order."], "by_quantity": ["birefringence: PBE+U, of the electrons alone, at long wavelengths; in size", "refractive index: PBE+U, of the electrons alone, at long wavelengths"], "in_general": "Perturbation theory gives the electronic permittivity and, except in most magnets, the Born charges. Where it can't take the ground state's functional, another stands in. Harmonic vibrations give the ions' part. Against measurements, r²SCAN's electronic permittivity was typically 5% off (HSE06's 2%), at worst 31% high or 66% low, and the top frequency 3%. Across 120 crystals, r²SCAN's static permittivity was typically 4% off below 20, and 21% above. Our DFT code gives the electrons' response and force constants. A repeat uses VASP. Our own scripts take slopes where runs give only forces or Berry phases, impose symmetry and sum rules, find the modes, and apply Gonze and Lee's formulas.", "caveats": ["In our tests r²SCAN's ε∞ was 7% above measurement in GaAs, but 29% in Cu₂O, whose band edge has d states."]}, "notes": ["Our DFT code calculated the response to a field and the vibrations at Γ by perturbation theory in PBE+U, for the relaxed crystal, in its magnetic order."], "caution": "Some of these results are doubtful; see the notes after them.", "structure": {"origin_choice": 2, "cell": {"a": 10.108}, "sites": [["Zn", "8a", 0.125, 0.125, 0.125], ["Cr", "16d", 0.5, 0.5, 0.5], ["S", "32e", 0.2598, 0.2598, 0.2598]], "relaxed_in": "PBE+U (U = 2.8 eV on Cr)", "starting_structure": "a measured one from the Crystallography Open Database"}, "values": {"electronic_permittivity": 9.09, "static_permittivity": 11.5, "refractive_index": 3.015, "birefringence": 0, "lowest_optical_vibration_at_Γ_in_cm⁻¹": 123, "highest_vibration_at_Γ_without_the_longitudinal_shift_in_cm⁻¹": 360, "highest_vibration_at_Γ_with_the_longitudinal_shift_in_cm⁻¹": 376}, "notes_on_the_results": {"notes": ["Electronic permittivity ε∞, with the ions held: 9.09. Well below the gap and above the vibrations, the mean gives a refractive index of 3.015. In PBE+U, whose gaps are usually too narrow, the least direct gap is only 1.36 eV, so the index and the figures that follow from it may be too large. In our tests r²SCAN's ε∞ was 7% above measurement in GaAs, but 29% in Cu₂O, whose band edge has d states.", "Born charges in e, as means over directions: Zn +2.24, Cr +1.96 (principal values +1.40, +1.40 and +3.09), S −1.54.", "Static permittivity, with the ions free and the cell held: 11.5. Of the 2.46 that the ions add to the mean, 1.20 comes from the vibration at 331 cm⁻¹ (kinetic energy 53% Cr and 47% S), 0.57 from that at 123 cm⁻¹ (55% Zn, 23% Cr and 22% S) and 0.41 from that at 360 cm⁻¹ (58% S and 41% Cr). The polar vibrations' mean frequency, weighted by what each adds and taken over inverse squares, is 208 cm⁻¹.", "Optical vibrations at Γ, without the longitudinal shift, in cm⁻¹: 123* (×3), 125 (×3), 133 (×3), 203 (×2), 235 (×3), 237* (×3), 246 (×2), 273 (×3), 295, 302 (×2), 305 (×3), 321 (×3), 331* (×3), 359, 360* (×3), 360. Those marked * are infrared-active. The lowest one's kinetic energy is 55% Zn, 23% Cr and 22% S, and the highest one's 70% S and 30% Cr. With the field that a long polar wave brings, the highest frequency in any direction is 376 cm⁻¹, and that vibration's kinetic energy is 57% S and 40% Cr."], "on_the_method": {"caveats": ["In PBE+U, whose gaps are usually too narrow, the least direct gap is only 1.36 eV, so the index and the figures that follow from it may be too large."]}}, "run_times": {"this_calculation": ["Our DFT code, PBE+U DFPT Γ-point phonons, permittivity and Born charges with their ground state (14 atoms, 5×5×5 k-mesh, 8×8×8 k-mesh for the field's response in a reduced basis, spin-polarised): 4.5 min on 16 vCPUs (Intel Xeon)."]}}